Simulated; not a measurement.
{"formula": "BiAu5S4", "space_group": "P-1", "property": "band gap", "method": {"name": "HSE06, without phonons or spin–orbit coupling, but for the values that name the coupling", "program": "dft", "known_error": "In our tests on 56 compounds of Tl, Pb or Bi, HSE06 without spin–orbit coupling missed the measured gap by 0.5 eV on average, and was usually too wide."}, "notes": ["HSE06's band edges were sought on its k-mesh, at points where the ground state's bands lie at or near their edges, and where its own levels pointed to a narrower gap. So a place that symmetry doesn't fix is usually taken from those bands, and is only rough.", "The change that spin–orbit coupling makes to the gap is from HSE06 made self-consistent with it.", "The gap with the coupling is the one to compare with measurement.", "In our tests on 16 gaps under 4 eV, HSE06 with the coupling was 0.2 eV narrower than measured on average, and it can be 1 eV narrower in an ionic crystal.", "Coordinates of k are in the reciprocal axes of the conventional cell."], "caution": "Some of these results are doubtful; see the notes after them.", "structure": {"cell": {"a": 4.277, "b": 7.689, "c": 7.667, "alpha": 109.27, "beta": 96.96, "gamma": 90.89}, "sites": [["Bi", "1a", 0, 0, 0], ["Au", "1c", 0, 0.5, 0], ["Au", "2i", 0.2082, 0.7959, 0.478], ["Au", "2i", 0.4187, 0.4876, 0.7404], ["S", "2i", 0.1388, 0.2259, 0.7845], ["S", "2i", 0.4557, 0.7966, 0.7627]], "relaxed_in": "r²SCAN", "starting_structure": "a calculated one from the Alexandria database"}, "values": {"band_gap_eV": 0.63, "gap_type": "indirect", "valence_top_at": "zone-boundary point k = (0, 0, 0.5)", "conduction_bottom_at": "zone-boundary point k = (0.5, 0.5, −0.5)", "least_direct_gap_eV": 0.91, "least_direct_gap_at": "near k = (−0.04, 0.06, 0.11)", "band_gap_with_spin_orbit_eV": 0.16, "least_direct_gap_with_spin_orbit_eV": 0.35}, "ground_state": {"method": "r²SCAN", "program": "dft", "energy_above_hull_meV_per_atom": 98, "band_gap_eV": 0.21, "band_gap_with_spin_orbit_eV": 0.0, "magnetic_order": "none"}, "notes_on_the_results": {"notes": ["In so narrow a gap the coupling may have inverted the bands, which this calculation doesn't check.", "The remaining notes are on the crystal's structure and ground state.", "Spin–orbit coupling takes the ground state's density of states at the Fermi level from 0.00 to 0.03 per eV per atom."]}, "run_times": {"this_property": ["HSE06 single point with band energies, 9 runs (10 atoms): from 19 s (16 k-points, bands at 1 k-point) to 66 s (72 k-points, bands at 3 k-points) on 16 vCPUs (Intel Xeon), summing to 7.0 min.", "HSE06+SOC single point with band energies, 3 runs (10 atoms, 40 k-points): from 93 s (bands at 2 k-points) to 5.7 min (bands at 7 k-points) on 32 vCPUs, summing to 9.6 min.", "Together these used 7.0 vCPU-hours."]}}